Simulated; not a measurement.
{"formula": "Cs4HTeCl", "space_group": "I4mm", "property": "band gap", "method": {"name": "HSE06, without phonons or spin–orbit coupling, but for the values that name the coupling", "program": "dft", "known_error": "In our tests on 150 semiconductors to which it gave 1 to 4 eV, HSE06 missed the measured gap by 0.3 eV on average, and was up to about 1 eV too narrow in ionic ones."}, "notes": ["The change that spin–orbit coupling makes to the gap is from HSE06 made self-consistent with it.", "In our tests on 16 gaps under 4 eV, HSE06 with the coupling was 0.2 eV narrower than measured on average, and it can be 1 eV narrower in an ionic crystal."], "values": {"band_gap_eV": 2.75, "gap_type": "direct", "valence_top_at": "Γ", "conduction_bottom_at": "Γ", "least_direct_gap_eV": 2.75, "band_gap_with_spin_orbit_eV": 2.52, "least_direct_gap_with_spin_orbit_eV": 2.52}, "structure": {"cell": {"a": 5.567, "c": 19.334}, "sites": [["Cs", "2a", 0, 0, 0], ["Cs", "2a", 0, 0, 0.3556], ["Cs", "4b", 0, 0.5, 0.1785], ["H", "2a", 0, 0, 0.2071], ["Te", "2a", 0, 0, 0.5445], ["Cl", "2a", 0, 0, 0.8134]], "relaxed_in": "r²SCAN+rVV10", "starting_structure": "a calculated one from the Alexandria database"}, "ground_state": {"method": "r²SCAN+rVV10", "program": "dft", "energy_above_hull_meV_per_atom": 83, "band_gap_eV": 2.26, "band_gap_with_spin_orbit_eV": 2.07, "magnetic_order": "none"}, "run_times": {"this_property": ["HSE06 single point with band energies (7 atoms, 32 k-points, bands at 2 k-points): 13 s on 16 vCPUs (AMD EPYC).", "HSE06 single point (7 atoms, 3×3×3 k-mesh): 5 s on 16 vCPUs (Intel Xeon).", "HSE06+SOC single point (7 atoms, 3×3×3 k-mesh): 45 s on 16 vCPUs (Intel Xeon).", "Together these used 17 vCPU-minutes."]}}